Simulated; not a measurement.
{"formula": "Ca3Au2In3", "space_group": "P-62m", "property": "relaxed structure and formation energy", "method": {"name": "r²SCAN", "program": "dft", "known_error": "On alloys and other crystals with few anions or none in our tests, it missed measured formation enthalpies by 0.05 eV per atom and volumes by 1.5% on average. Its competing phases and elements may have used any of our builds. Put on one zero, their energies agreed within 0.13 meV per atom in nine of ten, but about one magnetic run in fifty ended in another state."}, "notes": ["A learned potential took the relaxation's first steps, and DFT finished it. No distortion of lower symmetry was looked for, except any that an order of spins or orbitals brings, so the crystal may be unstable against one.", "The values with spin–orbit coupling rest on a further run, with no atom moved. All the others leave it out.", "The hull is built from a list of measured and predicted phases of these elements, in the same method. Most of those were relaxed by a learned potential and then loosely by DFT, which in a few left the potential's cell as it was.", "In our tests the cohesive energies of 22 transition metals missed by 0.4 eV per atom on average, and a compound carries its elements' errors in proportion.", "The states at the Fermi level are averaged over about 0.1 eV.", "The formation energy is relative to fcc Ca, fcc Au and tetragonal In.", "Our list of phases has no other structure of this formula, so none was compared."], "structure": {"cell": {"a": 7.763, "c": 3.889}, "sites": [["Ca", "3f", 0.4092, 0, 0], ["Au", "2d", "1/3", "2/3", 0.5], ["In", "3g", 0.7669, 0, 0.5]], "relaxed_in": "r²SCAN", "before_relaxation": {"source": "a calculated one from the Alexandria database", "space_group": "P-62m", "cell": {"a": 7.961, "c": 3.752}, "sites": [["Ca", "3f", 0.4112, 0, 0], ["Au", "2d", "1/3", "2/3", 0.5], ["In", "3g", 0.7711, 0, 0.5]]}}, "values": {"formation_energy_eV_per_atom": -0.678, "energy_above_hull_meV_per_atom": 47, "cohesive_energy_eV_per_atom": 3.21, "band_gap_eV": 0.0, "states_at_fermi_level_per_eV_per_atom": 0.42, "unenhanced_sommerfeld_coefficient_mJ_per_K2_per_mol_of_atoms": 0.99, "density_g_per_cm3": 7.03, "volume_Å3_per_atom": 25.37, "magnetic_order": "none", "formation_energy_with_spin_orbit_eV_per_atom": -0.683, "band_gap_with_spin_orbit_eV": 0.0, "states_at_fermi_level_with_spin_orbit_per_eV_per_atom": 0.41, "dimensions_of_bonding": 3, "is_polar": false, "nearest_neighbours_Å": {"Au–In": 3.05, "Ca–Au": 3.05}, "neighbours": {"Ca": "4 Au at 3.05 Å and 6 In (4 at 3.38 and 2 at 3.39 Å)", "Au": "6 Ca at 3.05 Å and 3 In at 3.05 Å", "In": "2 Au at 3.05 Å, 2 In at 3.13 Å and 6 Ca (4 at 3.38 and 2 at 3.39 Å)"}, "shortest_distances_of_other_pairs_Å": {"Ca–Ca": 3.89, "Au–Au": 3.89}, "lowest_mixture_of_other_formulas": [{"formula": "Ca3Au3In", "space_group": "Pnma", "share_of_atoms": 0.438, "formation_energy_eV_per_atom": -0.821, "structure_is_from": "the Materials Project"}, {"formula": "CaIn2", "space_group": "P6_3/mmc", "share_of_atoms": 0.375, "formation_energy_eV_per_atom": -0.594, "structure_is_from": "the Materials Project"}, {"formula": "CaAuIn", "space_group": "Pnma", "share_of_atoms": 0.188, "formation_energy_eV_per_atom": -0.765, "structure_is_from": "the Materials Project"}], "energy_above_that_mixture_meV_per_atom": 47}, "notes_on_the_results": {"notes": ["The relaxed crystal is itself among the listed phases, one from Alexandria.", "No lower state came from starting with parallel or opposed spins."]}, "run_times": {"relaxation_and_ground_state": ["The learned potential PET-MAD, first guess at the structure, which DFT may not use (8 atoms): 10 s on 4 vCPUs (AMD EPYC).", "r²SCAN single point, 10 runs: from 11 s (8 atoms, 225 k-points, light settings) to 48 s (16 atoms, 5×5×5 k-mesh, spin-polarised, light settings) on 4 vCPUs (AMD EPYC), summing to 3.5 min.", "r²SCAN single point, 3 runs (16 atoms, spin-polarised, light settings): from 23 s (5×5×5 k-mesh) to 29 s (180 k-points) on 16 vCPUs (AMD EPYC), summing to 81 s.", "r²SCAN relaxation (8 atoms, 250 k-points, 4 steps): 25 s on 4 vCPUs (AMD EPYC).", "r²SCAN relaxation (8 atoms, 637 k-points, 6 steps): 16 s on 16 vCPUs (AMD EPYC).", "r²SCAN single point with band energies (8 atoms, 250 k-points, bands at 128 k-points): 11 s on 16 vCPUs (AMD EPYC).", "r²SCAN single point with density of states (8 atoms, 128 k-points, 1,024-point k-mesh for the density of states): 23 s on 4 vCPUs (AMD EPYC).", "r²SCAN+SOC single point with density of states (8 atoms, 128 k-points, 1,024-point k-mesh for the density of states): 27 s on 16 vCPUs (AMD EPYC).", "Together these used 54 vCPU-minutes."]}}